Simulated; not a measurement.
{"series": "P between the atoms in Al2O3, at each charge, as a scatterer of heat", "what_changes": "the charge", "about": "These values are gathered from the members' own records, and the series may have further members that aren't given here. A pair of members is compared in the methods that have both. The methods disagree on it if two put it in opposite orders, each by more than any stated margin, and it's otherwise too close to tell if one is within that margin. Signs are counted likewise. A percentage is null where the mean size is within the margin. Agreement between methods doesn't show that they're right.", "quantities": [{"quantity": "the thermal resistivity that 1e20 defects per cm³ add at 300 K, in m K/kW", "methods_and_checks": ["Each value is from VASP's force constants in that method, our T-matrix for one defect, and phono3py's Boltzmann equation, with our own sum over the three lowest branches. HSE06 and PBEsol take part of their force constants from r²SCAN, so the three aren't independent. Scattering by free carriers is left out, and for dopants that give them the measured added resistivity is typically four times r²SCAN's. For other impurities r²SCAN's is typically off by a factor of 1.6, either way. Both missed our pass mark of 1.5. Defects nearly always lower the conductivity, so the tally of signs says little here."], "members": [{"member": "a charge of +3", "r²SCAN": 11.9, "HSE06": 12.1, "PBEsol": 12.3}, {"member": "a charge of −1", "r²SCAN": 15.4, "HSE06": 16.1, "PBEsol": 15.5}], "agreement": {"all methods": {"on_each_member's_sign": {"agree": 2, "disagree": 0}, "on_each_pair's_order": {"agree": 1, "disagree": 0}}, "HSE06 against r²SCAN": {"on_each_member's_sign": {"agree": 2, "disagree": 0}, "on_each_pair's_order": {"agree": 1, "disagree": 0}, "mean_difference": 0.45, "mean_absolute_difference_as_percent_of_the_mean_size": 3.3, "mean_absolute_difference_in_changes_between_members_as_percent_of_their_mean_size": 14.3}, "PBEsol against r²SCAN": {"on_each_member's_sign": {"agree": 2, "disagree": 0}, "on_each_pair's_order": {"agree": 1, "disagree": 0}, "mean_difference": 0.25, "mean_absolute_difference_as_percent_of_the_mean_size": 1.8, "mean_absolute_difference_in_changes_between_members_as_percent_of_their_mean_size": 8.6}}}, {"quantity": "the fall in the conductivity, as a mean over directions, at 300 K with 1e20 defects per cm³, in per cent", "methods_and_checks": ["Each value is from VASP's force constants in that method, our T-matrix for one defect, and phono3py's Boltzmann equation, with our own sum over the three lowest branches. HSE06 and PBEsol take part of their force constants from r²SCAN, so the three aren't independent. Scattering by free carriers is left out, and for dopants that give them the measured added resistivity is typically four times r²SCAN's. For other impurities r²SCAN's is typically off by a factor of 1.6, either way. Both missed our pass mark of 1.5. Defects nearly always lower the conductivity, so the tally of signs says little here."], "members": [{"member": "a charge of +3", "r²SCAN": 31.6, "HSE06": 30.7, "PBEsol": 30.7}, {"member": "a charge of −1", "r²SCAN": 37.4, "HSE06": 37.1, "PBEsol": 35.8}], "agreement": {"margin": 1.0, "all methods": {"on_each_member's_sign": {"agree": 2, "disagree": 0}, "on_each_pair's_order": {"agree": 1, "disagree": 0}}, "HSE06 against r²SCAN": {"on_each_member's_sign": {"agree": 2, "disagree": 0}, "on_each_pair's_order": {"agree": 1, "disagree": 0}, "mean_difference": -0.6, "mean_absolute_difference_as_percent_of_the_mean_size": 1.7, "mean_absolute_difference_in_changes_between_members_as_percent_of_their_mean_size": 10.3}, "PBEsol against r²SCAN": {"on_each_member's_sign": {"agree": 2, "disagree": 0}, "on_each_pair's_order": {"agree": 1, "disagree": 0}, "mean_difference": -1.25, "mean_absolute_difference_as_percent_of_the_mean_size": 3.6, "mean_absolute_difference_in_changes_between_members_as_percent_of_their_mean_size": 12.1}}}]}